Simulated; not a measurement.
{"formula": "Rb3SF", "space_group": "P4/mbm", "property": "refractive index and optical absorption", "method": {"name": "r²SCAN+rVV10 by independent particles, moved to HSE06's gap, without excitons, local fields, phonons or spin–orbit coupling", "program": "dft", "known_error": "In our tests on 54 crystals with direct gaps over 1.2 eV, it missed the refractive index measured below the gap by 3% on average, while Abbe numbers were about a quarter too high, and absorption near the edge was often only half the measured."}, "notes": ["The onsets share the error of HSE06's gap. In our tests on 150 semiconductors to which it gave 1 to 4 eV, HSE06 missed the measured gap by 0.3 eV on average, and was up to about 1 eV too narrow in ionic ones.", "The remaining notes are on the crystal's structure and ground state.", "The gap in r²SCAN+rVV10 is typically 20 to 30% too narrow, by our tests."], "structure": {"cell": {"a": 7.392, "c": 5.342}, "sites": [["Rb", "2a", 0, 0, 0], ["Rb", "4h", 0.1926, 0.6926, 0.5], ["S", "2d", 0, 0.5, 0], ["F", "2b", 0, 0, 0.5]], "relaxed_in": "r²SCAN+rVV10", "starting_structure": "a calculated one from the Alexandria database"}, "values": {"refractive_index_at_long_wavelengths": 1.77, "electronic_permittivity": 3.14, "refractive_index_at_589_nm": 1.84, "refractive_index_at_589_nm_by_polarisation": {"across c": 1.83, "along c": 1.85}, "birefringence_at_long_wavelengths": 0.02, "birefringence_at_589_nm": 0.024, "abbe_number": 15, "onset_of_direct_absorption_at_1_per_μm_eV": 3.28, "onset_above_band_gap_eV": 0.04, "onset_of_direct_absorption_at_10_per_μm_eV": 4.44, "direct_absorption_at_589_nm_per_μm": 0, "efficiency_of_an_ideal_solar_cell_0.5_μm_thick_by_direct_absorption_percent": 2.3}, "ground_state": {"method": "r²SCAN+rVV10", "program": "dft", "energy_above_hull_meV_per_atom": 18, "magnetic_order": "none"}, "notes_on_the_results": {"notes": ["Every transition is moved up by 0.48 eV, which makes the least direct gap 3.24 eV, as in HSE06. That is also its band gap.", "The transition across r²SCAN+rVV10's least direct gap, at Γ, is allowed: its Kane energy 2|p|²/m is 2.52 eV, as a mean over polarisations (3.8 across c and 0.00 along c). That is summed over the 2 transitions within about 0.03 eV of the lowest. Another strong transition lies only 0.08 eV higher, and isn't counted.", "The polarisations' onsets lie close together: their spread, from where one reaches 1 per μm to where all do, is 0.07 eV.", "Up to 10 eV, the mean ε₂, smoothed by 0.1 eV, has peaks of 5.5 at 5.4 eV and 1.8 at 9.4 eV."]}, "run_times": {"this_property": ["HSE06 single point with band energies (10 atoms, 45 k-points, bands at 5 k-points): 11 s on 16 vCPUs (AMD EPYC).", "r²SCAN+rVV10 single point with independent-particle optics (10 atoms, 54 k-points, 92 bands, k·p interpolation between the k-points): 32 s on 4 vCPUs (Intel Xeon).", "r²SCAN+rVV10 single point with independent-particle optics (10 atoms, 54 k-points, 1 k-point for the optics, 23 empty bands): 14 s on 4 vCPUs (AMD EPYC).", "Together these used 6.0 vCPU-minutes."]}}